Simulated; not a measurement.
{"formula": "Ti8C4N3", "space_group": "C2/m", "property": "electric field gradients and quadrupole couplings", "method": {"name": "r²SCAN", "program": "dft", "known_error": "In our tests on 74 crystals, 83 quadrupole couplings of various elements lay typically 10% from the measured ones, and within 25% four times in five, though small ones can be far off."}, "notes": ["The gradients are for atoms at rest. Vzz is the tensor's principal value of largest size. A coupling is the size of eQVzz/h, for the isotope's tabulated quadrupole moment Q (Stone, IAEA, INDC(NDS)-0833, 2021). A site's number counts its element's sites in the structure's order."], "caution": "Some of these results are doubtful; see the notes after them.", "values": {"sites": {"Ti1": {"Vzz_1e21_V_per_m2": 3.05, "asymmetry": 0.99, "isotope": "49Ti", "quadrupole_coupling_size_MHz": 18.2, "highest_NQR_line_MHz": 3.49}, "Ti2": {"Vzz_1e21_V_per_m2": -3.43, "asymmetry": 0.19, "isotope": "49Ti", "quadrupole_coupling_size_MHz": 20.5, "highest_NQR_line_MHz": 4.37}, "Ti3": {"Vzz_1e21_V_per_m2": -1.54, "asymmetry": 0.85, "isotope": "49Ti", "quadrupole_coupling_size_MHz": 9.21, "highest_NQR_line_MHz": 1.82}, "Ti4": {"Vzz_1e21_V_per_m2": 2.65, "asymmetry": 0.93, "isotope": "49Ti", "quadrupole_coupling_size_MHz": 15.8, "highest_NQR_line_MHz": 3.07}, "C1": {"Vzz_1e21_V_per_m2": 0.32, "asymmetry": 0.16}, "C2": {"Vzz_1e21_V_per_m2": -0.03}, "C3": {"Vzz_1e21_V_per_m2": -0.25, "asymmetry": 0.18}, "N1": {"Vzz_1e21_V_per_m2": -0.68, "asymmetry": 0.56, "Vzz_axis": "at 25° to its shortest bond (to Ti)", "isotope": "14N", "quadrupole_coupling_size_MHz": 0.336, "highest_NQR_line_MHz": 0.298}, "N2": {"Vzz_1e21_V_per_m2": -0.48, "asymmetry": 0.47, "Vzz_axis": "at 38° to its shortest bond (to Ti)", "isotope": "14N", "quadrupole_coupling_size_MHz": 0.235, "highest_NQR_line_MHz": 0.204}}}, "structure": {"cell": {"a": 8.553, "b": 8.566, "c": 6.044, "beta": 134.91}, "sites": [["Ti", "4g", 0, 0.2473, 0], ["Ti", "4h", 0, 0.2569, 0.5], ["Ti", "4i", 0.2575, 0, 0.4997], ["Ti", "4i", 0.2576, 0, 0.0117], ["C", "2a", 0, 0, 0], ["C", "2d", 0, 0.5, 0.5], ["C", "4e", 0.25, 0.25, 0], ["N", "2b", 0, 0.5, 0], ["N", "4f", 0.25, 0.25, 0.5]], "relaxed_in": "r²SCAN", "starting_structure": "a calculated one from the Alexandria database"}, "ground_state": {"method": "r²SCAN", "program": "dft", "energy_above_hull_meV_per_atom": 30, "magnetic_order": "none"}, "notes_on_the_results": {"notes": ["At N2, a coarser mesh of k-points changes the gradient by 8%.", "By Löwdin's projections, N1's p orbital along the axis of Vzz holds 1.44 electrons, and the two across it 1.43 each on average; N2's p orbital along the axis of Vzz holds 1.43 electrons, and the two across it 1.42 each on average. These counts move charge from anions to cations, so they compare only between sites with like neighbours, and to about 0.03 electron. In our tests an imbalance of under 0.2 electron followed the gradient poorly.", "At Ti1, Ti2, Ti3, Ti4, C1, C2 and C3, a coarser mesh of k-points may change the gradient by up to a quarter, or by 0.04 × 10²¹ V/m² where it is small.", "At C2 the asymmetry comes out as 0.42. Only Vzz is given as a value, and it shows only that the gradient is near zero, since in a metal so small a one may be mostly the k-mesh's noise.", "Where the asymmetry is near 1, Vzz's sign and axis say little."]}, "run_times": {"this_property": ["r²SCAN single point with electric field gradients, 2 runs (15 atoms): 10 s (8×8×8 k-mesh) and 24 s (11×11×11 k-mesh) on 16 vCPUs (AMD EPYC).", "r²SCAN single point (15 atoms, 8×8×8 k-mesh): 12 s on 16 vCPUs (AMD EPYC).", "Together these used 12 vCPU-minutes."]}}